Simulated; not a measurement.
{"formula": "LaPd3Bi3", "space_group": "P6_3/m", "property": "Bader charges", "method": {"name": "r²SCAN+rVV10, with Bader's analysis of the density", "program": "our DFT code", "known_error": "In our tests on over 100 crystals, our DFT code's and VASP's mean charges of an element differed by 0.01 e in the median, and by about 0.3 e at most, in perchlorates, where our DFT code's match a calculation with all the electrons."}, "notes": ["A Bader charge is not an oxidation state: in a salt it's usually smaller, and in an alloy it also counts how the atoms share the space.", "Our own script averages the atoms' charges, and gives any maximum of the density on a bond between two like atoms of a non-metal or metalloid to those atoms.", "Electrons between the atoms, as in an electride, count as an atom's unless the density has a maximum there.", "The values leave out spin–orbit coupling."], "structure": {"cell": {"a": 9.104, "c": 4.746}, "sites": [["La", "2c", "1/3", "2/3", 0.25], ["Pd", "6h", 0.4658, 0.0721, 0.25], ["Bi", "6h", 0.291, 0.2529, 0.25]], "relaxed_in": "r²SCAN+rVV10", "starting_structure": "a calculated one from the Alexandria database"}, "values": {"mean_charges_e": {"La": 1.6, "Pd": -0.69, "Bi": 0.16}, "mean_basin_volumes_Å3": {"La": 21.9, "Pd": 21.1, "Bi": 28.4}}, "ground_state": {"method": "r²SCAN+rVV10", "program": "our DFT code", "energy_above_hull_meV_per_atom": 82, "magnetic_order": "none"}, "run_times": {"this_property": ["Our DFT code, r²SCAN+rVV10 single point with Bader charges (14 atoms, 396 k-points): 20 s on 16 vCPUs (Intel Xeon)."]}}